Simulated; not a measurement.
{"formula": "CaLa2CoSn", "space_group": "P4/mmm", "property": "relaxed structure and formation energy", "method": {"name": "r²SCAN", "program": "dft", "known_error": "On alloys and other crystals with few anions or none in our tests, it missed measured formation enthalpies by 0.05 eV per atom and volumes by 1.5% on average. Its competing phases and elements may have used any of our builds. Put on one zero, their energies agreed within 0.13 meV per atom in nine of ten, but about one magnetic run in fifty ended in another state."}, "notes": ["A learned potential took the relaxation's first steps, and DFT finished it. No distortion of lower symmetry was looked for, except any that an order of spins or orbitals brings, so the crystal may be unstable against one.", "The values with spin–orbit coupling rest on a further run, with no atom moved. All the others leave it out.", "The hull is built from a list of measured and predicted phases of these elements, in the same method. Most of those were relaxed by a learned potential and then loosely by DFT, which in a few left the potential's cell as it was.", "In our tests the cohesive energies of 22 transition metals missed by 0.4 eV per atom on average, and a compound carries its elements' errors in proportion.", "The states at the Fermi level are averaged over about 0.1 eV.", "Our list of phases has no other structure of this formula, so none was compared.", "r²SCAN puts the magnetic metals Cr, Fe and Co too low in energy beside many of their compounds, so one that has been made can seem unstable, most of all where that element is among its competing phases. In our tests, the formation energies of CoSb, Co₂P, Zr₂Co, HfCo₂, FeGe, FeSi and Cr₃Si lay about 0.1 to 0.2 eV per atom above measured ones, but those of Pt's alloys with Cr or Fe (CrPt₃, FePt, FePt₃ and Fe₃Pt) lay about as far below. r²SCAN puts grey tin, the reference for Sn, about 0.1 eV per atom too far below white tin, the metal (against the real difference in Mehl et al., arXiv:2010.07168). So a metal's formation energy can be about 0.1 eV too high for each Sn atom, as our fit to measured intermetallics also finds, with a wide scatter. That changes its energy above the hull only where elemental Sn is a competing phase."], "values": {"formation_energy_eV_per_atom": -0.361, "energy_above_hull_meV_per_atom": 128, "cohesive_energy_eV_per_atom": 3.95, "band_gap_eV": 0.0, "states_at_fermi_level_per_eV_per_atom": 0.51, "unenhanced_sommerfeld_coefficient_mJ_per_K2_per_mol_of_atoms": 1.2, "density_g_per_cm3": 5.73, "volume_Å3_per_atom": 28.74, "magnetic_order": "none", "formation_energy_with_spin_orbit_eV_per_atom": -0.361, "band_gap_with_spin_orbit_eV": 0.0, "states_at_fermi_level_with_spin_orbit_per_eV_per_atom": 0.51, "dimensions_of_bonding": 3, "is_polar": false, "nearest_neighbours_Å": {"La–Co": 2.58, "Ca–Co": 2.71, "Ca–Sn": 3.64}, "neighbours": {"Ca": "2 Co at 2.71 Å (180° apart) and 4 Sn at 3.64 Å", "La": "2 Co at 2.58 Å (180° apart), 4 La at 3.64 Å, 4 Ca at 3.74 Å and 4 Sn at 3.74 Å", "Co": "4 La at 2.58 Å and 2 Ca at 2.71 Å", "Sn": "4 Ca at 3.64 Å and 8 La at 3.74 Å [cuboctahedron]"}, "lowest_mixture_of_other_formulas": [{"formula": "La5CoSn2", "space_group": "Pbam", "share_of_atoms": 0.4, "formation_energy_eV_per_atom": -0.593, "structure_is_by_analogy": true}, {"formula": "Ca2Sn", "space_group": "Pnma", "share_of_atoms": 0.3, "formation_energy_eV_per_atom": -0.766, "structure_is_from": "the Materials Project"}, {"formula": "LaCo", "space_group": "P6_3/mmc", "share_of_atoms": 0.3, "formation_energy_eV_per_atom": -0.07, "structure_is_from": "our own calculations"}], "energy_above_that_mixture_meV_per_atom": 128}, "structure": {"cell": {"a": 5.154, "c": 5.411}, "sites": [["Ca", "1a", 0, 0, 0], ["La", "2e", 0, 0.5, 0.5], ["Co", "1b", 0, 0, 0.5], ["Sn", "1c", 0.5, 0.5, 0]], "relaxed_in": "r²SCAN", "before_relaxation": {"source": "a calculated one from the Alexandria database", "space_group": "P4/mmm", "cell": {"a": 5.199, "c": 5.415}, "sites": [["Ca", "1a", 0, 0, 0], ["La", "2e", 0, 0.5, 0.5], ["Co", "1b", 0, 0, 0.5], ["Sn", "1c", 0.5, 0.5, 0]]}}, "notes_on_the_results": {"notes": ["The formation energy is relative to fcc Ca, double hcp La, ferromagnetic fcc Co (lower in r²SCAN than its usual form) and grey Sn.", "No lower state came from starting with parallel spins."]}, "run_times": {"relaxation_and_ground_state": ["The learned potential PET-OMat, first guess at the structure, which DFT may not use (5 atoms): 10 s on 4 vCPUs (Intel Xeon).", "r²SCAN single point, 5 runs (5 atoms): from 13 s (320 k-points, light settings) to 23 s (320 k-points, spin-polarised, light settings) on 4 vCPUs (Intel Xeon), summing to 88 s.", "r²SCAN relaxation (5 atoms, 250 k-points, 5 steps): 20 s on 4 vCPUs (Intel Xeon).", "r²SCAN single point with band energies (5 atoms, 320 k-points, bands at 165 k-points): 23 s on 4 vCPUs (Intel Xeon).", "r²SCAN single point with density of states (5 atoms, 128 k-points, 1,024-point k-mesh for the density of states): 19 s on 4 vCPUs (Intel Xeon).", "r²SCAN+SOC single point with density of states (5 atoms, 128 k-points, 1,024-point k-mesh for the density of states): 12 s on 16 vCPUs (AMD EPYC).", "Together these used 14 vCPU-minutes."]}}